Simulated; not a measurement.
{"formula": "Rb3Li2VF8", "space_group": "P-3m1", "property": "effective masses", "method": {"name": "r²SCAN+U without spin–orbit coupling or phonons, as the bare bands' conductivity masses, averaged over each edge's carriers at 300 K", "program": "The DFT code and BoltzTraP2 26.3.1"}, "notes": ["A carrier's mass is the harmonic mean over directions.", "The distance to the next band is the least at one k-point, among the states within 0.1 eV of the edge.", "A density-of-states mass is that of one band with both spins which would hold as many carriers.", "The moments are held in their order, which a real crystal may have lost at 300 K. Another order, even of nearly the same energy, can halve or double a heavy mass.", "Values are capped at 50 mₑ. A heavier mass is only rough, and the interpolation's noise can make it far too light.", "These masses can depend strongly on the U, and with the same U two codes differed by a quarter in one of our tests. Real carriers in such a crystal may hop as small polarons, which are left out.", "The remaining notes are on the crystal's structure and ground state.", "In our tests on five chlorides and bromides, the gap in r²SCAN with a U was up to 1.5 eV too narrow. We have tested no fluoride, whose gap may be several eV too narrow.", "r²SCAN+U can choose the wrong magnetic order, or give one to a crystal that really has none."], "caution": "Some of these results are doubtful; see the notes after them.", "values": {"electron_mass_mₑ": 33, "electron_masses_by_direction_mₑ": {"in the ab plane": 22, "along c": "over 50"}, "electron_density_of_states_mass_mₑ": 11, "effective_density_of_conduction_states_at_300_K_per_cm3": 8.6e+20, "conduction_bottom_at": "A", "distance_to_the_next_conduction_band_of_its_spin_eV": 2.29, "distance_to_the_conduction_bottom_of_the_other_spin_eV": 1.25, "hole_mass_mₑ": 29, "hole_masses_by_direction_mₑ": {"in the ab plane": 20, "along c": "over 50"}, "hole_density_of_states_mass_mₑ": 17, "effective_density_of_valence_states_at_300_K_per_cm3": 1.7e+21, "valence_top_at": "L", "distance_to_the_next_valence_band_of_its_spin_eV": 0.0, "distance_to_the_valence_top_of_the_other_spin_eV": 1.54}, "structure": {"cell": {"a": 5.725, "c": 7.765}, "sites": [["Rb", "1a", 0, 0, 0], ["Rb", "2d", "1/3", "2/3", 0.2991], ["Li", "2d", "1/3", "2/3", 0.7441], ["V", "1b", 0, 0, 0.5], ["F", "2d", "1/3", "2/3", 0.9657], ["F", "6i", 0.1596, 0.8404, 0.6455]], "relaxed_in": "r²SCAN+U (U = 1 eV on V)", "starting_structure": "a calculated one from the Alexandria database"}, "ground_state": {"method": "r²SCAN+U", "program": "dft", "energy_above_hull_meV_per_atom": 53, "magnetic_order": "ferromagnetic", "kind_of_order_is_decided_in_this_method": false}, "notes_on_the_results": {"notes": ["Electrons, whose edge lies at A: 22.2 mₑ in the ab plane and 48000 along c, with a harmonic mean of 33.3. Their density-of-states mass, that of one band with both spins which would hold as many carriers as all their valleys do, is 10.6 mₑ. At the edge's own wavevector, the next band of its spin lies 2.47 eV higher. Among the states within 0.1 eV of the edge, that vertical distance falls to about 2.29 eV. The other spin's edge lies about 1.25 eV higher.", "Holes, whose edge lies at L: 19.8 mₑ in the ab plane and 1400 along c, with a harmonic mean of 29.5. Their density-of-states mass, that of one band with both spins which would hold as many carriers as all their valleys do, is 16.7 mₑ. At the edge's own wavevector, the next band of its spin lies 0.11 eV lower. Among the states within 0.1 eV of the edge, that vertical distance falls to zero. The other spin's edge lies about 1.54 eV lower.", "HSE06 puts the conduction bottom at Γ, so the electrons' masses may differ from these.", "The gap of these bands, 1.82 eV, is well under HSE06's, 3.65, but HSE06 can overstate the gaps of such compounds, so either may be the nearer.", "The remaining notes are on the crystal's structure and ground state.", "The magnetic order is undecided, since the lowest states are too close to rank with confidence.", "The gap depends on the order: in r²SCAN+U and on the same k-points, another state, with opposed spins and no net moment, has a gap that is 0.06 eV wider."], "on_the_method": {"known_error": "We have no test on magnets or on bands as narrow as its electrons' and holes', whose masses depend strongly on the functional and the U, and whose real carriers often hop as small polarons."}}, "run_times": {"this_property": ["r²SCAN+U single point with band energies, 5 runs (14 atoms, 240 k-points, spin-polarised): from 5 s (bands at 38 k-points) to 23 s (bands at 48 k-points) on 16 vCPUs, summing to 77 s.", "BoltzTraP2, band interpolation and Boltzmann transport (14 atoms, 3 bands, 46 irreducible k-points): 4 s on 4 vCPUs (AMD EPYC).", "Together these used 21 vCPU-minutes."]}}